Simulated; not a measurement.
{"formula": "V12CoAl3", "space_group": "Pmmm", "property": "a calculation that gave no result", "of": {"calculation": "the spins' linear response", "settings": {"transition": "Néel", "functional": "r2SCAN"}}, "method": {"name": "the spins' linear response, for the crystal as relaxed in r²SCAN", "program": "dft"}, "notes": ["The remaining notes are on the crystal's structure and ground state.", "r²SCAN puts the magnetic metals Cr, Fe and Co too low in energy beside many of their compounds, so one that has been made can seem unstable, most of all where that element is among its competing phases."], "caution": "The crystal's structure or ground state is in some doubt; see the notes after the results.", "structure": {"cell": {"a": 4.72, "b": 4.719, "c": 9.535}, "sites": [["V", "2m", 0, 0.2559, 0], ["V", "2n", 0, 0.2386, 0.5], ["V", "2s", 0.5, 0, 0.1145], ["V", "2s", 0.5, 0, 0.3675], ["V", "4x", 0.257, 0.5, 0.2417], ["Co", "1f", 0.5, 0.5, 0], ["Al", "1h", 0.5, 0.5, 0.5], ["Al", "2q", 0, 0, 0.2489]], "relaxed_in": "r²SCAN", "starting_structure": "a calculated one from the Alexandria database"}, "ground_state": {"method": "r²SCAN", "program": "dft", "energy_above_hull_meV_per_atom": 79, "magnetic_order": "antiferromagnetic", "kind_of_order_is_decided_in_this_method": false}, "notes_on_the_results": {"notes": ["The calculation in r²SCAN gave no ordering temperature. The response couldn't be completed, as happens where a moment dies on the finer mesh or the state is unstable, so there are no values.", "The remaining notes are on the crystal's structure and ground state.", "The magnetic order is undecided, since the lowest states are too close to rank with confidence. DFT often gives a metal weak moments that the real one lacks, so this one's may not be real."]}, "run_times": {"this_calculation": ["r²SCAN single point (16 atoms, 64 k-points, spin-polarised, light settings): 28 s on 4 vCPUs (AMD EPYC).", "r²SCAN single point with exchange couplings, stopped by an error (16 atoms, 432 k-points, spin-polarised): 15 min on 16 vCPUs (AMD EPYC).", "Together these used 4.1 vCPU-hours."]}}